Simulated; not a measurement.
{"formula": "Co3(N2H4)2(N3)6", "space_group": "P2_1/c", "property": "orbital make-up of the electronic states", "method": {"name": "r²SCAN, with Löwdin's projections of the states", "program": "our DFT code", "known_error": "In our tests on 61 crystals, our DFT code and VASP agreed within 0.05 eV on a centre and 1 point on a share nine times in ten, but another choice of orbitals often changes a share by 10 to 60% of itself, and typically moves a centre by 0.1 eV, or by 0.3 for an early metal's d and 0.7 for a metal's p."}, "notes": ["Our DFT code projects the states on free atoms' orbitals, made orthogonal by Löwdin's method, and our own script averages over energy, so counts and shares are approximate.", "A shell's centre is the mean energy of the middle 80% of its filled states, over all its element's atoms, and its marks are the means around their 10% and 90% points. Its count includes its share of the bonds, so a formally empty shell has one too.", "What a shell has below the lowest energy that is counted, as in the 2s bands of N, O and F, is left out, so its count can be short.", "Energies are from the valence-band top, and states are counted down to −12 eV. A shell may have gaps between its marks, so its centre is a mean and needn't be a level. Weight in a distant band can pull a mark far out, and the centre too.", "The shares of the highest filled and the lowest empty state are means over any states that are degenerate with them. Those within 0.3 eV can differ, since a flatter band nearby can outweigh that state.", "The rest of the states lies in shells that aren't named, such as most elements' outer s, or in no orbital, as between the atoms. Most metals' empty p shells aren't projected on, so their neighbours' counts and shares take in part of that weight.", "The remaining notes are on the crystal's structure and ground state.", "r²SCAN makes azides too stable beside N₂. So an azide can seem stable though the real one would release energy by giving off N₂.", "r²SCAN can choose the wrong magnetic order, or give one to a crystal that really has none."], "caution": "The crystal's structure or ground state is in some doubt; see the notes after the results.", "structure": {"cell": {"a": 9.75, "b": 6.999, "c": 13.309, "beta": 128.42}, "sites": [["Co", "2a", 0, 0, 0], ["Co", "4e", 0.2963, 0.0474, 0.9202], ["N", "4e", 0.0443, 0.1426, 0.2247], ["N", "4e", 0.0682, 0.5859, 0.3804], ["N", "4e", 0.1545, 0.1949, 0.3281], ["N", "4e", 0.1833, 0.2244, 0.062], ["N", "4e", 0.2068, 0.6648, 0.6531], ["N", "4e", 0.2172, 0.6878, 0.1987], ["N", "4e", 0.2305, 0.5375, 0.2438], ["N", "4e", 0.3415, 0.153, 0.0877], ["N", "4e", 0.4405, 0.5623, 0.118], ["N", "4e", 0.453, 0.6904, 0.07], ["N", "4e", 0.4666, 0.6784, 0.5191], ["H", "4e", 0.1322, 0.1838, 0.487], ["H", "4e", 0.2143, 0.1928, 0.6372], ["H", "4e", 0.3912, 0.0535, 0.1583], ["H", "4e", 0.4286, 0.2633, 0.1221]], "relaxed_in": "r²SCAN", "starting_structure": "a measured one from the Crystallography Open Database"}, "values": {"filled_shells": {"Co 3d": {"electrons_per_atom": 7.3, "centre_eV": -2.09, "lower_mark_eV": -5.1, "upper_mark_eV": -0.2}, "N 2p": {"electrons_per_atom": 3.4, "centre_eV": -5.75, "lower_mark_eV": -8.9, "upper_mark_eV": -1.3}, "H 1s": {"electrons_per_atom": 0.4, "centre_eV": -7.88, "lower_mark_eV": -9.7, "upper_mark_eV": -3.8}}, "shares_within_0.3_eV_of_the_valence_band_top_percent": {"Co 3d": 67, "N 2p": 31, "the rest": 2}, "shares_within_0.3_eV_of_the_conduction_band_bottom_percent": {"Co 3d": 89, "N 2p": 9, "the rest": 2}, "shares_of_the_highest_filled_state_percent": {"Co 3d": 72, "N 2p": 26, "the rest": 2}, "shares_of_the_lowest_empty_state_percent": {"Co 3d": 87, "N 2p": 10, "the rest": 2}, "other_spins_edge_below_the_valence_band_top_eV": 0.1, "other_spins_edge_above_the_conduction_band_bottom_eV": 2.09, "top_and_bottom_have_opposite_spins": false}, "ground_state": {"method": "r²SCAN", "program": "our DFT code", "energy_above_hull_meV_per_atom": 368, "magnetic_order": "ferromagnetic"}, "notes_on_the_results": {"notes": ["The remaining notes are on the crystal's structure and ground state.", "Without a U, the gap in r²SCAN of a compound with moments on an open d shell can be several times too narrow."]}, "run_times": {"this_property": ["Our DFT code, r²SCAN single point with density of states (66 atoms, 36 k-points, 288-point k-mesh for the density of states, spin-polarised): 11 min on 16 vCPUs (AMD EPYC)."]}}